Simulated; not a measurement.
{"formula": "Cs2IrOCl5", "space_group": "Cmcm", "property": "band gap and magnetic moments under pressure", "method": {"name": "r²SCAN+rVV10, from cells of slightly less and more volume with the shape and atoms relaxed, at 0 K", "program": "dft", "known_error": "In our tests of r²SCAN on nine mostly stiff crystals without moments, the gap's dE/d ln V was on average 1.0 eV from the measured one and its dE/dP 7 meV per GPa, though a soft crystal's error per GPa can be many times that, and those tests say nothing of a magnet's slopes."}, "notes": ["The slopes leave out spin–orbit coupling, which can change them.", "The remaining notes are on the crystal's structure and ground state.", "Without a U, the gap in r²SCAN+rVV10 of a compound with moments on an open d shell can be several times too narrow.", "The magnetic orders were compared without spin–orbit coupling, which is strong on Ir, and can change which is lowest.", "r²SCAN+rVV10 can choose the wrong magnetic order, or give one to a crystal that really has none."], "caution": "Some of these results are doubtful; see the notes after them.", "structure": {"cell": {"a": 7.086, "b": 16.304, "c": 8.526}, "sites": [["Cs", "4c", 0, 0.0316, 0.25], ["Cs", "4c", 0, 0.7255, 0.25], ["Ir", "4c", 0, 0.3896, 0.25], ["O", "4c", 0, 0.4987, 0.25], ["Cl", "4c", 0, 0.2419, 0.25], ["Cl", "16h", 0.2351, 0.3832, 0.0554]], "relaxed_in": "r²SCAN+rVV10", "starting_structure": "a calculated one from the Materials Project"}, "values": {"gap_slope_with_pressure_meV_per_GPa": -31.5, "gap_slope_with_log_volume_eV": 0.6, "least_direct_gap_slope_with_log_volume_eV": 0.6, "log_moment_slope_with_log_volume": 0.07, "hydrostatic_bulk_modulus_GPa": 19.0}, "ground_state": {"method": "r²SCAN+rVV10", "program": "dft", "energy_above_hull_meV_per_atom": 34, "band_gap_eV": 1.62, "band_gap_with_spin_orbit_eV": 1.52, "magnetic_order": "antiferromagnetic"}, "notes_on_the_results": {"notes": ["With 2% less and more volume (steps of 0.02 in ln V), and the shape and atoms relaxed, in the same magnetic order, the pressure changes by +0.41 and −0.35 GPa, which is a bulk modulus of 19.0 GPa. Each 1% of volume changes a by 0.21%, b by 0.44% and c by 0.35%.", "The r²SCAN+rVV10 gap changes by −12 meV when squeezed and by +12 meV when stretched, so dE/d ln V is 0.60 eV and dE/dP is −31.5 meV per GPa.", "The gap stays direct, so the least direct gap has nearly the same slope.", "The integral of the spin density's size, which is 0.24 μB per atom, changes by −0.14% when squeezed and by +0.14% when stretched, so d ln m/d ln V is 0.07.", "A slope of under 1 eV in the volume is within the method's error, so even its sign is unsure.", "The remaining notes are on the crystal's structure and ground state.", "By the formula's charges, its Ir has four 5d electrons, and in an octahedron spin–orbit coupling usually leaves such an ion with no moment (J = 0). So the real crystal may well have no moments on Ir, and no order of them. In our tests K₂OsBr₆ and Ba₂YIrO₆ kept their moments even with the coupling, though both are really non-magnetic (Warzanowski et al., doi:10.1103/PhysRevB.108.125120, 2023; and Hammerath et al., arXiv:1707.06027, 2017)."]}, "run_times": {"this_property": ["r²SCAN+rVV10 relaxation in a fixed cell, 9 runs (36 atoms, 48 k-points, spin-polarised): from 66 s (2 steps) to 1.9 min (5 steps) on 16 vCPUs (AMD EPYC), summing to 12 min.", "r²SCAN+rVV10 single point with band energies, 3 runs (36 atoms, 48 k-points, bands at 36 k-points, spin-polarised): 62 to 84 s each on 16 vCPUs (AMD EPYC), summing to 3.5 min.", "Together these used 4.1 vCPU-hours."]}}